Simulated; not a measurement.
{"formula": "Ba2Ni3", "space_group": "P-3m1", "property": "optical response and colour of a metal", "method": {"name": "r²SCAN+rVV10", "program": "dft", "known_error": "In our tests on 21 metals, its reflectance near 633 nm missed the measured one by 4 percentage points in the median, but by 19 to 28 in copper, TiN and AuAl₂, and in an earlier test by 38 in VN."}, "notes": ["The spectrum is that of independent particles, without local fields or spin–orbit coupling. The free electrons' damping isn't calculated, but taken as 0.1 eV. The transitions between bands are smeared by 0.1 eV, and their lifetimes, which would smooth peaks and dips, are left out.", "A reflectance is a flat surface's at normal incidence, and the colour is that of its mirror reflection in daylight. They and ε are means over polarisations. The film is free-standing and has that mean ε, and the sunlight is AM1.5G. The sphere is far smaller than the wavelength, and a value for a range is a mean over photon energy.", "These are the figures of the magnetic order that is given, and can change much with that order. The plasma energy and colour can be far off if the moments are false. Local fields would change ε most for light polarised perpendicular to its layers.", "The lowest plasmon is taken as the first energy at which ε₁ rises through zero with an ε₂ under 2, or under 5 if that zero is sharp. The strongest peak of energy loss can lie far higher."], "caution": "The crystal's structure or ground state is in some doubt; see the notes after the results.", "values": {"unscreened_plasma_energy_of_free_electrons_eV": 2.75, "least_unscreened_plasma_energy_over_polarisations_eV": 2.02, "polarisation_of_plasmon_and_onset": "across c", "lowest_plasmon_eV": 6.57, "interband_onset_eV": null, "reflectance_percent": {"450 nm": 48, "550 nm": 47, "633 nm": 47, "650 nm": 48}, "permittivity_at_633_nm": {"ε1": 0.33, "ε2": 9.6}, "interband_ε2": {"0.5 eV": 56, "0.75 eV": 41, "1 eV": 27, "1.25 eV": 16, "1.5 eV": 12, "2 eV": 9.6, "3 eV": 7.9, "5 eV": 3.3}, "colour_CIELAB": {"L*": 74, "a*": 0, "b*": -1, "C*": 1}, "sunlight_absorbed_by_an_opaque_piece_percent": 46, "daylight_through_a_10_nm_film_percent": 38, "width_of_hyperbolic_range_eV": 0.0, "absorption_of_a_small_sphere_in_water_um2_per_um3": {"400 to 700 nm": 25, "700 to 1350 nm": 8.2}, "mean_interband_ε2_from_800_to_2500_nm": 29}, "structure": {"cell": {"a": 4.142, "c": 9.151}, "sites": [["Ba", "2d", "1/3", "2/3", 0.2684], ["Ni", "1a", 0, 0, 0], ["Ni", "2d", "1/3", "2/3", 0.9695]], "relaxed_in": "r²SCAN+rVV10", "starting_structure": "a calculated one from the Open Quantum Materials Database"}, "ground_state": {"method": "r²SCAN+rVV10", "program": "dft", "energy_above_hull_meV_per_atom": 0, "magnetic_order": "ferromagnetic", "kind_of_order_is_decided_in_this_method": false}, "notes_on_the_results": {"notes": ["The free electrons' plasma energy is 2.75 eV (3.1 across c and 2.0 along c). The plasmon is given for light polarised across c, where the crystal conducts best. With the transitions between bands, the lowest plasmon lies at 6.57 eV, where that polarisation's ε₁ rises through zero and ε₂, with the free electrons' part, is 1.7. By axis, the lowest plasmons are: 6.57 eV across c and none under 8 eV (a zero at 0.36 eV is too damped) along c.", "For light polarised across c, the ε₂ of the transitions between bands is already over 1 at 0.3 eV, the lowest energy that is looked at, so no onset is given. A clear window, in which it stays under 1 just above the plasmon, is looked for only where the plasmon lies under 5 eV.", "At 633 nm, by axis, ε is −4.1 + 9.9i across c and 9.2 + 9.1i along c. Depending on the polarisation, it reflects 53% across c and 35% along c, a contrast of 17 points by the unrounded values.", "The absorption of a small sphere of it in water has no strong, clear peak between 0.5 and 5 eV, but rises to 111 μm² per μm³ by 5 eV. The sphere's plasmon needs ε₁ near −3.5 and a small ε₂.", "From 1.30 eV to 2.86 eV, ε₁ is negative for one polarisation and positive for another, and that is the widest of several such stretches. But to count as hyperbolic it has to be larger in size than ε₂ in both, and no such range is 0.05 eV wide. Within that stretch it comes nearest at 1.68 eV, where ε is −7.7 + 13i across c and 6.7 + 6.6i along c.", "The remaining notes are on the crystal's structure and ground state.", "The magnetic order is undecided, since the lowest states are too close to rank with confidence. DFT often gives a metal weak moments that the real one lacks, so this one's may not be real."]}, "run_times": {"this_property": ["r²SCAN+rVV10 single point with independent-particle optics (5 atoms, 882 k-points, 101 bands, k·p interpolation between the k-points, spin-polarised): 41 s on 16 vCPUs (AMD EPYC)."]}}